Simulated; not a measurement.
{"molecule": "CuCl(NCMe)", "what": "How (acetonitrile)chlorocopper ionises, takes up an electron and breaks into ions, in the gas", "formula": "C2H3ClCuN", "ligands": {"NCMe": "acetonitrile"}, "about": "Each species is calculated as one molecule in vacuum, in its lowest form found. Molecules are chosen to fill series, and some have never been made.", "series": ["The ions of Cu(NCMe)X, in the gas", "The ions of CuClL (L neutral), in the gas", "Ions by the loss of X from Cu(NCMe)X, in the gas", "Ions by the loss of Cl from CuClL (L neutral), in the gas", "Ions by the loss of NCMe from Cu(NCMe)X, in the gas", "Ions by the loss of L from CuClL (L neutral), in the gas"], "method": {"program": "PySCF 2.15.1, with density fitting. Our own code converges most of its orbitals, by direct minimisation, moves the atoms, and does some of its sums in a faster order.", "structures": "Relaxed in ωB97X-D3(BJ) and def2-TZVP (def2-SVP on C and H past 12 atoms), with core potentials beyond Kr, and with diffuse s and p functions for an anion. Differences of its forces gave the harmonic vibrations. Hirshfeld's charges and spins rest on spherical, spin-restricted Hartree–Fock atoms in their ground configurations, with fractional fillings.", "search": "A neutral's shapes, conformers and spins were searched with the learned potential OrbMol-v2, and then with DFT. Each ion was relaxed in its likely spins, first in def2-SVP, from the neutral's structure, from forms that the potential proposed and, with up to 8 atoms, from stretched and bent ones. It's the lowest form that any start reached, even if its bonds changed. Other isomers weren't searched for, and may lie lower. Anions were also given a start with an acetonitrile bound side-on. For CuCl(NCMe)⁻, a low form with other bonds that the search had passed over was then tried in ωB97M-V. DFT then also relaxed CuCl(NCMe)⁻ and Cu(NCMe)⁻ from the potential's forms with an acetonitrile split into CH3 and CN on the metal. No neutral had such a start, so an affinity to one of those forms includes the energy of its change of bonds. Whatever its spin, such a further form is given only if, with the shared terms, it's over 0.05 eV below the first in ωB97M-V, and below it in another functional too.", "energies": "Differences of single points on those structures, with all electrons and scalar relativity (X2C), in x2c-TZVPPall with diffuse s, p and d functions (on H, x2c-TZVPall with a diffuse s). Each electronic state is the lowest found in ωB97X-D3(BJ), and the other methods start from it. Open shells are unrestricted, and so is a singlet where that was found to lower it. The main method is ωB97M-V, whose VV10 term is added after convergence, and B2GP-PLYP is a double hybrid. Each species has the spin that is lowest in ωB97M-V, unless all three other functionals put another lower. PBE0, and r²SCAN more so, tend to spread a hole or an extra electron too widely, which makes such ions too stable. An anion counts only if it holds its electron, in ωB97M-V and at its own structure, since the energy of one that doesn't depends on the basis.", "CCSD(T)": "On BHandHLYP's determinant of the same state, in x2c-QZVPPall with diffuse s to f functions (on H, x2c-TZVPPall with diffuse s and p). The empty orbitals are cut to the natural ones with fillings over about 10⁻⁴, and MP2 adds the rest. The valence is correlated, with the outer core of groups 1 to 12 and the filled d shell of groups 13 and 14. It isn't extrapolated to a complete basis.", "shared_terms": "Every method's value includes the same spin–orbit shift, from two-component X2C with Boettger's screening, in a split-valence basis, with 30% exact and 70% non-collinear Slater exchange, whose spin part is scaled where a transition metal's spin would otherwise change. In tests that scaling itself lowered a state by up to 0.14 eV (2% of an ionisation energy), and which states had it isn't recorded. The shift can also miss much of a degenerate level's lowering, which matters most in small radicals of heavy metals. Adiabatic values and thresholds are for 0 K, with the same unscaled zero-point energies. Vertical ones have none. An affinity is positive where the anion lies below the neutral.", "neutrals_whose_search_was_refined_in_PBE0-D3(BJ)_in_dft": ["CuCl(NCMe)", "CuCl", "MeCN"]}, "checks_against_measurements": ["On 24 measured vertical ionisation energies of transition metals' compounds (d⁰ and d¹⁰ halides and oxides, metallocenes and two carbonyls), ωB97M-V is off by a mean of 0.22 eV (2.3%), which passes the limit of 5% that was set beforehand, as do its trends. It had no case like this one, so this counts as unchecked.", "On 23 measured adiabatic ionisation energies of transition metals' compounds (small oxides, carbonyls, Cp compounds and three monofluorides), ωB97M-V is off by a mean of 0.22 eV (2.9%), which passes the limit of 5% that was set beforehand, as do its trends. It had no case like this one, so this counts as unchecked.", "On 36 measured adiabatic electron affinities of transition metals' compounds (mostly oxides and carbonyls, with only two halides), ωB97M-V is off by a mean of 0.20 eV (9.8%), which passes the limit of 12% that was set beforehand, as do its trends. It had no case like this one, so this counts as unchecked.", "On 14 measured vertical detachment energies (two thirds of them of metal halides' closed-shell anions), ωB97M-V is off by a mean of 0.13 eV (2.7%), but that is too few to judge. It gave no value for 1 more. Its mean signed error is -2.0%, and its largest is 0.22 eV. Its differences between related molecules are 17% off, and 5 of the 5 that are clearly not zero have the right sign. The other methods' mean errors are PBE0-D3(BJ) 11.1% on 14, r²SCAN-D4 15.0% on 14, B2GP-PLYP-D3(BJ) 5.4% on 14, CCSD(T) 1.2% on 14.", "On 16 measured thresholds of dissociative ionisation (of halomethanes, three hydrides and three carbonyls), ωB97M-V is off by a mean of 0.25 eV (2.1%), which passes the limit of 3% that was set beforehand, as do its trends. It had no case like this one, so this counts as unchecked.", "Vertical affinities and the other thresholds have no check of their own."], "check_of_the_search": "120 of these molecules, of up to 25 atoms, were drawn at random and calculated again from other starts, with twice the search. Of 63 main-group ones, 59 kept their ionisation energies and adiabatic affinity within 0.05 eV (about 0.5% of an ionisation energy), and in 1 a value changed by over 0.2 eV or only one search found the ion. Of 57 with a transition metal, 54 kept their ionisation energies and adiabatic affinity within 0.05 eV (about 0.5% of an ionisation energy), and in none a value changed by over 0.2 eV or only one search found the ion.", "check_in_a_second_code": "Psi4 1.11 repeated ωB97M-V's single points for 56 small molecules drawn at random, from its own first guess and with no search for the electronic state. Of 99 adiabatic ionisation energies and affinities, 88 agree within 0.02 eV (about 0.2% of an ionisation energy, or 1% of an affinity), and 9 differ by over 0.1 eV. In 8 of those Psi4's total energies are the higher, as they would be if it stopped in a higher state. The median difference is 0.3 meV. ", "doubts": ["Some of these results are doubtful; see the notes after them."], "ionisation": {"vertical_ionisation_energy": {"eV": {"ωB97M-V": 8.77, "PBE0-D3(BJ)": 8.65, "r²SCAN-D4": 8.58, "B2GP-PLYP-D3(BJ)": 9.58, "CCSD(T)": 9.09}, "agreement": "They agree on its sign, and span 1.00 eV (11% of ωB97M-V's).", "of_which_eV": {"spin–orbit": -0.05}}, "adiabatic_ionisation_energy": {"eV": {"ωB97M-V": 8.71, "PBE0-D3(BJ)": 8.59, "r²SCAN-D4": 8.55, "B2GP-PLYP-D3(BJ)": 9.57, "CCSD(T)": 9.11}, "agreement": "They agree on its sign, and span 1.02 eV (12% of ωB97M-V's).", "of_which_eV": {"zero-point": -0.01, "spin–orbit": -0.05}}, "the_ion's_relaxation_from_the_neutral's_structure_in_ωB97M-V_eV": -0.05, "the_orbital_that_is_emptied_in_ωB97M-V": {"percent_on": {"Cl 3p": 54, "Cu 3d": 43}, "rms_radius_Å": 1.6, "without_that_electron_it_is_a": "doublet"}}, "attachment": {"adiabatic_electron_affinity": {"the_ion_is": "rearranged", "eV": {"ωB97M-V": 0.99, "PBE0-D3(BJ)": 0.9, "r²SCAN-D4": 1.16, "B2GP-PLYP-D3(BJ)": 0.23, "CCSD(T)": 0.87}, "agreement": "They agree on its sign, and span 0.93 eV (94% of ωB97M-V's).", "of_which_eV": {"zero-point": 0.15, "spin–orbit": 0.0}}, "anion's_vertical_detachment_energy": {"the_ion_is": "rearranged", "eV": {"ωB97M-V": 4.07, "PBE0-D3(BJ)": 3.92, "r²SCAN-D4": 3.66, "B2GP-PLYP-D3(BJ)": 3.09, "CCSD(T)": 3.69}, "agreement": "They agree on its sign, and span 0.98 eV (24% of ωB97M-V's).", "of_which_eV": {"spin–orbit": 0.0}}, "the_extra_electron's_orbital_in_the_relaxed_anion_in_ωB97M-V": {"percent_on": {"C 2p": 46, "Cu 3d": 26, "Cl 3p": 11, "C 2s": 9, "beyond the free atoms' filled and partly filled shells": 4}, "rms_radius_Å": 1.8, "without_that_electron_it_is_a": "singlet"}, "notes": ["At the neutral's structure, CuCl(NCMe)⁻ isn't bound in these calculations, so no vertical affinity is given.", "CuCl(NCMe)⁻ has 1 stretched or broken Cu–N bond (3.10 Å), 1 stretched or broken C–C bond (3.07 Å) and 2 new Cu–C contacts at a bonding distance (1.94, 2.01 Å).", "A spectrum is unlikely to show the adiabatic value, since that form is so unlike the neutral, and a barrier may lie between them.", "In ωB97M-V a doublet form of CuCl(NCMe)⁻ with no acetonitrile split lies 0.50 eV higher at 0 K, and gives an affinity of 0.48 eV.", "With its dipole of 11.6 D in ωB97M-V, the neutral probably does hold an electron at its own structure, in a diffuse orbital, by up to a few tenths of an eV."]}, "breaking": {"a_threshold_is": "The least energy that an electron has to bring, for two parts at rest in their lowest forms. An ion can appear later than that, since no barrier or rate of breaking is calculated, and attachment happens only at the molecule's resonances, which aren't calculated either. A negative threshold means that the step gives out energy. To break a bond into neutrals or an ion pair, an electron usually has to excite the molecule first, which can take several eV more than the energy given. Only the breaks that are listed were calculated, and another, such as one within a ligand or the loss of H2 or HX, may need less.", "breaks": [{"parts": [{"species": "Cu(NCMe)", "name": "(acetonitrile)copper", "spins": {"Cu(NCMe)": "doublet", "Cu(NCMe)⁺": "singlet", "Cu(NCMe)⁻": "singlet"}, "in_ωB97M-V_eV": {"adiabatic ionisation energy": 5.4, "adiabatic electron affinity, to Cu(NCMe)⁻ (rearranged)": 3.48}, "notes": ["Cu(NCMe)⁻ has 1 stretched or broken Cu–N bond (3.07 Å), 1 stretched or broken C–C bond (3.87 Å) and 2 new Cu–C contacts at a bonding distance (1.91, 1.96 Å).", "In ωB97M-V a singlet form of Cu(NCMe)⁻ with no acetonitrile split, in loosely held pieces, lies 2.30 eV higher at 0 K, and gives an affinity of 1.18 eV."]}, {"species": "Cl", "name": "chlorine atom", "spins": {"Cl": "doublet", "Cl⁺": "triplet", "Cl⁻": "singlet"}, "in_ωB97M-V_eV": {"adiabatic ionisation energy": 12.99, "adiabatic electron affinity": 3.59}}], "thresholds": [{"bond dissociation energy at 0 K": "CuCl(NCMe) → Cu(NCMe) + Cl", "eV": {"ωB97M-V": 5.12, "PBE0-D3(BJ)": 5.04, "r²SCAN-D4": 5.18, "B2GP-PLYP-D3(BJ)": 5.13, "CCSD(T)": 5.19}, "agreement": "They agree on its sign, and span 0.15 eV (3% of ωB97M-V's).", "of_which_eV": {"zero-point": -0.06, "spin–orbit": -0.04}}, {"dissociative ionisation": "e⁻ + CuCl(NCMe) → Cu(NCMe)⁺ + Cl + 2 e⁻", "eV": {"ωB97M-V": 10.52, "PBE0-D3(BJ)": 10.62, "r²SCAN-D4": 11.04, "B2GP-PLYP-D3(BJ)": 10.62, "CCSD(T)": 10.64}, "agreement": "They agree on its sign, and span 0.52 eV (5% of ωB97M-V's).", "of_which_eV": {"zero-point": -0.04, "spin–orbit": -0.04}, "dissociation_energy_of_CuCl(NCMe)⁺_into_these_in_ωB97M-V_eV": 1.81}, {"dissociative ionisation": "e⁻ + CuCl(NCMe) → Cu(NCMe) + Cl⁺ + 2 e⁻", "eV": {"ωB97M-V": 18.1, "PBE0-D3(BJ)": 18.02, "r²SCAN-D4": 18.21, "B2GP-PLYP-D3(BJ)": 18.02, "CCSD(T)": 18.09}, "agreement": "They agree on its sign, and span 0.19 eV (1% of ωB97M-V's).", "of_which_eV": {"zero-point": -0.06, "spin–orbit": -0.01}, "dissociation_energy_of_CuCl(NCMe)⁺_into_these_in_ωB97M-V_eV": 9.39}, {"dissociative attachment": "e⁻ + CuCl(NCMe) → Cu(NCMe)⁻ (rearranged) + Cl", "eV": {"ωB97M-V": 1.64, "PBE0-D3(BJ)": 1.82, "r²SCAN-D4": 1.76, "B2GP-PLYP-D3(BJ)": 1.63, "CCSD(T)": 1.53}, "agreement": "They agree on its sign, and span 0.29 eV (18% of ωB97M-V's).", "of_which_eV": {"zero-point": -0.19, "spin–orbit": -0.04}, "dissociation_energy_of_CuCl(NCMe)⁻_into_these_in_ωB97M-V_eV": 2.63}, {"dissociative attachment": "e⁻ + CuCl(NCMe) → Cu(NCMe) + Cl⁻", "eV": {"ωB97M-V": 1.53, "PBE0-D3(BJ)": 1.52, "r²SCAN-D4": 1.61, "B2GP-PLYP-D3(BJ)": 1.63, "CCSD(T)": 1.67}, "agreement": "They agree on its sign, and span 0.15 eV (10% of ωB97M-V's).", "of_which_eV": {"zero-point": -0.06, "spin–orbit": 0.0}, "dissociation_energy_of_CuCl(NCMe)⁻_into_these_in_ωB97M-V_eV": 2.52}, {"ion pair": "e⁻ + CuCl(NCMe) → Cu(NCMe)⁺ + Cl⁻ + e⁻", "eV": {"ωB97M-V": 6.93, "PBE0-D3(BJ)": 7.1, "r²SCAN-D4": 7.47, "B2GP-PLYP-D3(BJ)": 7.11, "CCSD(T)": 7.12}, "agreement": "They agree on its sign, and span 0.54 eV (8% of ωB97M-V's).", "of_which_eV": {"zero-point": -0.04, "spin–orbit": 0.0}}]}, {"parts": [{"species": "CuCl", "name": "copper monochloride", "spins": {"CuCl": "singlet", "CuCl⁺": "doublet", "CuCl⁻": "doublet"}, "in_ωB97M-V_eV": {"adiabatic ionisation energy": 10.04, "adiabatic electron affinity": 1.28}}, {"species": "MeCN", "name": "acetonitrile", "spins": {"MeCN": "singlet", "MeCN⁺": "doublet"}, "in_ωB97M-V_eV": {"adiabatic ionisation energy": 11.86}, "notes": ["No form of MeCN⁻ was found that holds its electron and lies less than 1 eV above MeCN, in ωB97X-D3(BJ) and without zero-point energy."]}], "thresholds": [{"bond dissociation energy at 0 K": "CuCl(NCMe) → CuCl + MeCN", "eV": {"ωB97M-V": 1.69, "PBE0-D3(BJ)": 1.81, "r²SCAN-D4": 2.09, "B2GP-PLYP-D3(BJ)": 1.9, "CCSD(T)": 1.93}, "agreement": "They agree on its sign, and span 0.40 eV (24% of ωB97M-V's).", "of_which_eV": {"zero-point": -0.05, "spin–orbit": 0.0}}, {"dissociative ionisation": "e⁻ + CuCl(NCMe) → CuCl⁺ + MeCN + 2 e⁻", "eV": {"ωB97M-V": 11.73, "PBE0-D3(BJ)": 11.76, "r²SCAN-D4": 11.92, "B2GP-PLYP-D3(BJ)": 12.02, "CCSD(T)": 12.06}, "agreement": "They agree on its sign, and span 0.33 eV (3% of ωB97M-V's).", "of_which_eV": {"zero-point": -0.06, "spin–orbit": -0.05}, "dissociation_energy_of_CuCl(NCMe)⁺_into_these_in_ωB97M-V_eV": 3.02}, {"dissociative ionisation": "e⁻ + CuCl(NCMe) → CuCl + MeCN⁺ + 2 e⁻", "eV": {"ωB97M-V": 13.55, "PBE0-D3(BJ)": 13.59, "r²SCAN-D4": 13.77, "B2GP-PLYP-D3(BJ)": 13.96, "CCSD(T)": 14.07}, "agreement": "They agree on its sign, and span 0.52 eV (4% of ωB97M-V's).", "of_which_eV": {"zero-point": -0.19, "spin–orbit": 0.0}, "dissociation_energy_of_CuCl(NCMe)⁺_into_these_in_ωB97M-V_eV": 4.84}, {"dissociative attachment": "e⁻ + CuCl(NCMe) → CuCl⁻ + MeCN", "eV": {"ωB97M-V": 0.41, "PBE0-D3(BJ)": 0.42, "r²SCAN-D4": 0.53, "B2GP-PLYP-D3(BJ)": 0.57, "CCSD(T)": 0.6}, "agreement": "They agree on its sign, and span 0.19 eV (46% of ωB97M-V's).", "of_which_eV": {"zero-point": -0.06, "spin–orbit": 0.0}, "dissociation_energy_of_CuCl(NCMe)⁻_into_these_in_ωB97M-V_eV": 1.4}, {"ion pair": "e⁻ + CuCl(NCMe) → CuCl⁻ + MeCN⁺ + e⁻", "eV": {"ωB97M-V": 12.27, "PBE0-D3(BJ)": 12.2, "r²SCAN-D4": 12.2, "B2GP-PLYP-D3(BJ)": 12.63, "CCSD(T)": 12.74}, "agreement": "They agree on its sign, and span 0.54 eV (4% of ωB97M-V's).", "of_which_eV": {"zero-point": -0.2, "spin–orbit": 0.0}}]}], "notes": ["In ωB97M-V the lowest dissociative ionisation here is e⁻ + CuCl(NCMe) → Cu(NCMe)⁺ + Cl + 2 e⁻, at 10.52 eV. It's the lowest in the other methods too.", "In ωB97M-V the lowest dissociative attachment here is e⁻ + CuCl(NCMe) → CuCl⁻ + MeCN, at 0.41 eV. It's the lowest in the other methods too."]}, "structures": [{"species": "CuCl(NCMe)", "spin": "singlet", "in_ωB97X-D3(BJ)": {"parts": [{"part": "Cu", "count": 1, "Hirshfeld_charge_e": 0.31}, {"part": "Cl", "count": 1, "distances_Å": {"Cu–Cl": 2.093}, "Hirshfeld_charge_e": -0.47}, {"part": "NCMe", "count": 1, "distances_Å": {"Cu–N": 1.866}, "Hirshfeld_charge_e": 0.17}], "angles_degrees": {"Cl–Cu–N": [180]}, "zero_point_energy_eV": 1.324, "harmonic_wavenumbers_cm⁻¹": "52 52 172 173 282 415 416 430 970 1065 1065 1418 1473 1474 2452 3090 3177 3177", "atoms_Å": "Cu 0.000 0.000 0.000; Cl -0.682 -0.546 1.902; C 1.471 1.154 -4.056; C 0.989 0.779 -2.733; N 0.611 0.485 -1.695; H 1.588 0.259 -4.667; H 2.433 1.659 -3.962; H 0.753 1.825 -4.528"}}, {"species": "CuCl(NCMe)⁺", "spin": "doublet", "⟨S²⟩_in_ωB97M-V": 0.76, "starts_relaxed": {"by the learned potential": 30, "by DFT": 5}, "in_ωB97X-D3(BJ)": {"parts": [{"part": "Cu", "count": 1, "Hirshfeld_charge_e": 0.68, "Hirshfeld_spin": 0.43}, {"part": "Cl", "count": 1, "distances_Å": {"Cu–Cl": 2.045}, "Hirshfeld_charge_e": 0.01, "Hirshfeld_spin": 0.55}, {"part": "NCMe", "count": 1, "distances_Å": {"Cu–N": 1.893}, "Hirshfeld_charge_e": 0.31, "Hirshfeld_spin": 0.02}], "angles_degrees": {"Cl–Cu–N": [165]}, "zero_point_energy_eV": 1.313, "harmonic_wavenumbers_cm⁻¹": "14i 43 124 135 301 425 428 454 971 1057 1057 1409 1454 1454 2443 3082 3174 3175", "atoms_Å": "Cu 0.000 0.000 0.000; Cl -0.301 -0.683 1.904; C 1.725 1.011 -4.018; C 1.162 0.688 -2.721; N 0.718 0.433 -1.697; H 2.016 0.087 -4.521; H 2.598 1.651 -3.878; H 0.973 1.535 -4.612"}}, {"species": "CuCl(NCMe)⁻", "spin": "doublet", "⟨S²⟩_in_ωB97M-V": 0.76, "starts_relaxed": {"by the learned potential": 26, "by DFT": 8}, "in_ωB97X-D3(BJ)": {"parts": [{"part": "Cu", "count": 1, "Hirshfeld_charge_e": 0.4, "Hirshfeld_spin": 0.46}, {"part": "Cl", "count": 1, "distances_Å": {"Cu–Cl": 2.197}, "Hirshfeld_charge_e": -0.52, "Hirshfeld_spin": 0.07}, {"part": "NCMe", "count": 1, "distances_Å": {"Cu–N": 3.095}, "Hirshfeld_charge_e": -0.88, "Hirshfeld_spin": 0.47}], "angles_degrees": {"Cl–Cu–N": [150]}, "zero_point_energy_eV": 1.169, "harmonic_wavenumbers_cm⁻¹": "44 81 100 112 291 295 323 398 430 582 616 1025 1442 1445 2272 3055 3163 3178", "atoms_Å": "Cu 0.000 0.000 0.000; Cl -0.357 0.417 2.128; C -1.770 0.020 -0.961; C 1.228 -0.403 -1.442; N 1.931 -0.647 -2.331; H -1.951 -1.010 -1.275; H -1.667 0.678 -1.824; H -2.519 0.371 -0.250"}}], "notes_on_the_results": {"doubts": ["ωB97M-V is 0.52 eV from CCSD(T) for e⁻ + CuCl(NCMe) → CuCl + MeCN⁺ + 2 e⁻ (and over 0.35 eV for the anion's vertical detachment energy, the adiabatic ionisation energy and 1 more threshold), so the main value is unsure.", "The double hybrid lies 0.86 eV outside the other functionals' range for the adiabatic ionisation energy (and over 0.6 eV for the adiabatic electron affinity and the vertical ionisation energy). Either side may be wrong, as where one determinant describes a species badly.", "In B2GP-PLYP-D3(BJ), CuCl(NCMe)⁺ slid away from the electronic state that it started in.", "The methods disagree on the form of CuCl(NCMe)⁻: another is lower in B2GP-PLYP-D3(BJ), by up to 0.14 eV.", "In B2GP-PLYP-D3(BJ), CuCl(NCMe)⁺ at the neutral's structure slid away from the electronic state that it started in."]}, "run_times": ["ωB97X-D3(BJ) relaxations of a neutral species, with its vibrations, and its single points in four functionals and with spin–orbit coupling, and its ions at that structure, its Hartree–Fock orbitals and its dipole in small fields, in PySCF, 5 runs (1 to 8 atoms): 20 to 891 s each on 4 vCPUs (AMD EPYC).", "CCSD(T) in a quadruple-zeta basis, in PySCF, 14 runs (7 to 8 atoms): 45 to 2,070 s each on 16 vCPUs (AMD EPYC, Intel Xeon).", "search over the ions' shapes, conformers and spins, with the learned potential OrbMol-v2, 3 runs (6 to 8 atoms): 21 to 45 s each on 4 vCPUs (AMD EPYC, Intel Xeon).", "ωB97X-D3(BJ) relaxations of a cation, with its vibrations, and its single points in four functionals and with spin–orbit coupling, in PySCF, 5 runs (1 to 8 atoms): 14 to 1,019 s each on 4 vCPUs (AMD EPYC).", "ωB97X-D3(BJ) relaxations of an anion, with its vibrations, and its single points in four functionals and with spin–orbit coupling, in PySCF, 7 runs (1 to 8 atoms): 13 to 1,316 s each on 4 vCPUs (AMD EPYC).", "search over shapes, conformers and spins, with the learned potential OrbMol-v2 (7 atoms): 21 s on 4 vCPUs (AMD EPYC).", "CCSD(T) in a quadruple-zeta basis, in PySCF, 5 runs (1 to 6 atoms): 6 to 49 s each on 4 vCPUs (AMD EPYC, Intel Xeon).", "CCSD(T) in a quadruple-zeta basis, in PySCF, 3 runs (2 atoms): 75 to 162 s each on 8 vCPUs (AMD EPYC).", "ωB97X-D3(BJ) relaxations of an anion, in PySCF (6 atoms): 135 s on 4 vCPUs (AMD EPYC)."]}